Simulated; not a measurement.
{"formula": "CsK2TlI4", "space_group": "P2/m", "property": "effective masses", "method": {"name": "r²SCAN+rVV10 without spin–orbit coupling or phonons, as the bare bands' conductivity masses, averaged over each edge's carriers at 300 K", "program": "The DFT code and BoltzTraP2 26.3.1", "known_error": "Without spin–orbit coupling, masses in compounds of Tl, Pb, Bi, Po or At can be far off, and in our tests on two lead chalcogenides were about four times the measured ones or more."}, "notes": ["A carrier's mass is the harmonic mean over directions.", "The distance to the next band is the least at one k-point, among the states within 0.1 eV of the edge.", "Spin–orbit coupling on its heavy atoms can change the masses markedly.", "Coordinates of k are in the reciprocal axes of the conventional cell.", "The remaining notes are on the crystal's structure and ground state.", "Without spin–orbit coupling, the gap in r²SCAN+rVV10 of a halide of Tl or Pb is typically about 10% too narrow.", "With spin–orbit coupling a gap in r²SCAN+rVV10 is usually too narrow, so it needn't be nearer the real one than the gap without."], "values": {"electron_mass_mₑ": 0.62, "electron_masses_by_direction_mₑ": {"along b": 0.4, "at 6° from c": 0.57, "at 6° from the normal to the bc plane": 1.9}, "electron_density_of_states_mass_mₑ": 0.71, "effective_density_of_conduction_states_at_300_K_per_cm3": 1.5e+19, "conduction_bottom_at": "zone-boundary point k = (0.5, 0, 0)", "distance_to_the_next_conduction_band_eV": 0.65, "hole_mass_mₑ": 2.8, "hole_masses_by_direction_mₑ": {"at 4° from the normal to the ab plane": 1.5, "along b": 3.9, "at 4° from a": 7.9}, "hole_density_of_states_mass_mₑ": 4.8, "effective_density_of_valence_states_at_300_K_per_cm3": 2.6e+20, "valence_top_at": "zone-boundary point k = (0, 0, 0.5)", "distance_to_the_next_valence_band_eV": 0.31}, "structure": {"cell": {"a": 8.752, "b": 5.037, "c": 8.839, "beta": 109.12}, "sites": [["Cs", "1a", 0, 0, 0], ["K", "1f", 0, 0.5, 0.5], ["K", "1g", 0.5, 0, 0.5], ["Tl", "1e", 0.5, 0.5, 0], ["I", "2m", 0.2596, 0, 0.7415], ["I", "2n", 0.2692, 0.5, 0.2681]], "relaxed_in": "r²SCAN+rVV10", "starting_structure": "a calculated one from the Alexandria database"}, "ground_state": {"method": "r²SCAN+rVV10", "program": "dft", "energy_above_hull_meV_per_atom": 30, "magnetic_order": "none"}, "run_times": {"this_property": ["r²SCAN+rVV10 single point with band energies, 6 runs (8 atoms, 32 k-points): from 6 s (bands at 253 k-points) to 20 s (bands at 320 k-points) on 16 vCPUs, summing to 78 s.", "BoltzTraP2, band interpolation and Boltzmann transport (8 atoms, 4 bands, 613 irreducible k-points): 17 s on 4 vCPUs (AMD EPYC).", "Together these used 22 vCPU-minutes."]}}